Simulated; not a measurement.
{"formula": "C6H12Cl2HgN4O3", "space_group": "P-1", "property": "electric field gradients and quadrupole couplings", "method": {"name": "r²SCAN+rVV10", "program": "dft", "known_error": "These runs use's own PAW data, which differ from the ground state's."}, "notes": ["The gradients are for atoms at rest. Vzz is the tensor's principal value of largest size. A coupling is the size of eQVzz/h, for the isotope's tabulated quadrupole moment Q (Stone, IAEA, INDC(NDS)-0833, 2021). A site's number counts its element's sites in the structure's order.", "Spin–orbit coupling is left out, which can move the gradients at and beside Hg. In our tests it moved some heavy elements' by next to nothing, and Bi's in Bi₂Se₃ by over half.", "We haven't compared a gradient at Hg with measurement, so the known error doesn't cover it.", "Our tests had no ²H, and no ¹⁴N in a molecule. Where water or a CH₃, NH₃ or NH₄ group turns, a measured coupling is an average, and can be far smaller.", "The remaining notes are on the crystal's structure and ground state.", "In a crystal of molecules, the gap in r²SCAN+rVV10 was typically 35 to 45% narrower than by G₀W₀ in our tests."], "structure": {"cell": {"a": 8.026, "b": 8.253, "c": 9.904, "alpha": 78.45, "beta": 79.88, "gamma": 64.18}, "sites": [["Hg", "2i", 0.2365, 0.006, 0.1167], ["C", "2i", 0.0042, 0.6473, 0.695], ["C", "2i", 0.1211, 0.7557, 0.6492], ["C", "2i", 0.2787, 0.1212, 0.3966], ["C", "2i", 0.2855, 0.2185, 0.5093], ["C", "2i", 0.2838, 0.3524, 0.1934], ["C", "2i", 0.4816, 0.2401, 0.1401], ["O", "2i", 0.0696, 0.9089, 0.6829], ["O", "2i", 0.349, 0.3357, 0.48], ["O", "2i", 0.4727, 0.9139, 0.8896], ["N", "2i", 0.1918, 0.2395, 0.2734], ["N", "2i", 0.2268, 0.1657, 0.6373], ["N", "2i", 0.2817, 0.6683, 0.5782], ["N", "2i", 0.4031, 0.6793, 0.8773], ["H", "2i", 0.0273, 0.5591, 0.6174], ["H", "2i", 0.0571, 0.5572, 0.7899], ["H", "2i", 0.1729, 0.0704, 0.6574], ["H", "2i", 0.2056, 0.0341, 0.4372], ["H", "2i", 0.209, 0.4222, 0.1014], ["H", "2i", 0.2459, 0.2109, 0.7186], ["H", "2i", 0.2699, 0.7403, 0.9196], ["H", "2i", 0.2779, 0.4562, 0.2498], ["H", "2i", 0.3109, 0.5457, 0.55], ["H", "2i", 0.3826, 0.715, 0.555], ["H", "2i", 0.4219, 0.0333, 0.363], ["H", "2i", 0.4479, 0.554, 0.8494], ["Cl", "2i", 0.0252, 0.2337, 0.9626], ["Cl", "2i", 0.4292, 0.7221, 0.2349]], "relaxed_in": "r²SCAN+rVV10", "starting_structure": "a measured one from the Crystallography Open Database"}, "values": {"sites": {"Hg": {"Vzz_1e21_V_per_m2": -38.4, "asymmetry": 0.48, "Vzz_axis": "towards a neighbouring Cl", "isotope": "201Hg", "quadrupole_coupling_size_MHz": 359, "highest_NQR_line_MHz": 186}, "C1": {"Vzz_1e21_V_per_m2": 2.18, "asymmetry": 0.43}, "C2": {"Vzz_1e21_V_per_m2": 4.02, "asymmetry": 0.23}, "C3": {"Vzz_1e21_V_per_m2": 2.56, "asymmetry": 0.54}, "C4": {"Vzz_1e21_V_per_m2": 4.17, "asymmetry": 0.29}, "C5": {"Vzz_1e21_V_per_m2": 2.6, "asymmetry": 0.45}, "C6": {"Vzz_1e21_V_per_m2": 4.14, "asymmetry": 0.3}, "O1": {"Vzz_1e21_V_per_m2": -12.4, "asymmetry": 0.54, "isotope": "17O", "quadrupole_coupling_size_MHz": 7.68, "highest_NQR_line_MHz": 2.19}, "O2": {"Vzz_1e21_V_per_m2": -14.3, "asymmetry": 0.36, "isotope": "17O", "quadrupole_coupling_size_MHz": 8.84, "highest_NQR_line_MHz": 2.59}, "O3": {"Vzz_1e21_V_per_m2": -11.9, "asymmetry": 0.5, "isotope": "17O", "quadrupole_coupling_size_MHz": 7.36, "highest_NQR_line_MHz": 2.11}, "N1": {"Vzz_1e21_V_per_m2": -10.0, "asymmetry": 0.06, "isotope": "14N", "quadrupole_coupling_size_MHz": 4.94, "highest_NQR_line_MHz": 3.77}, "N2": {"Vzz_1e21_V_per_m2": -5.2, "asymmetry": 0.41, "isotope": "14N", "quadrupole_coupling_size_MHz": 2.57, "highest_NQR_line_MHz": 2.19}, "N3": {"Vzz_1e21_V_per_m2": -5.7, "asymmetry": 0.32, "isotope": "14N", "quadrupole_coupling_size_MHz": 2.82, "highest_NQR_line_MHz": 2.34}, "N4": {"Vzz_1e21_V_per_m2": -6.25, "asymmetry": 0.22, "isotope": "14N", "quadrupole_coupling_size_MHz": 3.09, "highest_NQR_line_MHz": 2.49}, "H1": {"Vzz_1e21_V_per_m2": 2.47, "asymmetry": 0.08, "isotope": "2H", "quadrupole_coupling_size_MHz": 0.171, "highest_NQR_line_MHz": 0.132}, "H2": {"Vzz_1e21_V_per_m2": 2.49, "asymmetry": 0.08, "isotope": "2H", "quadrupole_coupling_size_MHz": 0.172, "highest_NQR_line_MHz": 0.133}, "H3": {"Vzz_1e21_V_per_m2": 2.78, "asymmetry": 0.2, "isotope": "2H", "quadrupole_coupling_size_MHz": 0.192, "highest_NQR_line_MHz": 0.154}, "H4": {"Vzz_1e21_V_per_m2": 2.52, "asymmetry": 0.07, "isotope": "2H", "quadrupole_coupling_size_MHz": 0.174, "highest_NQR_line_MHz": 0.134}, "H5": {"Vzz_1e21_V_per_m2": 2.48, "asymmetry": 0.08, "isotope": "2H", "quadrupole_coupling_size_MHz": 0.171, "highest_NQR_line_MHz": 0.132}, "H6": {"Vzz_1e21_V_per_m2": 3.43, "asymmetry": 0.13, "isotope": "2H", "quadrupole_coupling_size_MHz": 0.237, "highest_NQR_line_MHz": 0.185}, "H7": {"Vzz_1e21_V_per_m2": 3.27, "asymmetry": 0.17, "isotope": "2H", "quadrupole_coupling_size_MHz": 0.226, "highest_NQR_line_MHz": 0.179}, "H8": {"Vzz_1e21_V_per_m2": 2.47, "asymmetry": 0.1, "isotope": "2H", "quadrupole_coupling_size_MHz": 0.17, "highest_NQR_line_MHz": 0.132}, "H9": {"Vzz_1e21_V_per_m2": 2.94, "asymmetry": 0.21, "isotope": "2H", "quadrupole_coupling_size_MHz": 0.203, "highest_NQR_line_MHz": 0.163}, "H10": {"Vzz_1e21_V_per_m2": 3.27, "asymmetry": 0.16, "isotope": "2H", "quadrupole_coupling_size_MHz": 0.226, "highest_NQR_line_MHz": 0.178}, "H11": {"Vzz_1e21_V_per_m2": 2.52, "asymmetry": 0.07, "isotope": "2H", "quadrupole_coupling_size_MHz": 0.174, "highest_NQR_line_MHz": 0.134}, "H12": {"Vzz_1e21_V_per_m2": 3.22, "asymmetry": 0.19, "isotope": "2H", "quadrupole_coupling_size_MHz": 0.223, "highest_NQR_line_MHz": 0.177}, "Cl1": {"Vzz_1e21_V_per_m2": 17.4, "asymmetry": 0.11, "isotope": "35Cl", "quadrupole_coupling_size_MHz": 34.5, "highest_NQR_line_MHz": 17.3}, "Cl2": {"Vzz_1e21_V_per_m2": 19.9, "asymmetry": 0.07, "isotope": "35Cl", "quadrupole_coupling_size_MHz": 39.3, "highest_NQR_line_MHz": 19.7}}}, "ground_state": {"method": "r²SCAN+rVV10", "program": "dft", "energy_above_hull_meV_per_atom": 158, "magnetic_order": "none"}, "run_times": {"this_property": ["r²SCAN+rVV10 single point with electric field gradients (56 atoms, 80 k-points): 80 s on 4 vCPUs (Intel Xeon)."]}}